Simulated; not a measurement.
{"material": "amorphous La₀.₆Sc₀.₄O₁.₅ on AlGaAs₂", "family": "amorphous insulators on silicon, germanium and other cubic channels", "design": {"channel": "AlGaAs2", "host": "La", "guest": "Sc", "share": 0.4, "nitrogen": 0}, "what": "band alignment of amorphous La₀.₆Sc₀.₄O₁.₅ and AlGaAs₂(001), as the mean of 10 stacks", "method": "A stack is periodic, with two abrupt interfaces on AlGaAs₂(001), and has no native oxide, interlayer, hydrogen or fixed charge. Both of the channel's faces end in Al and Ga. The insulator has just enough extra anions to take the electrons of the faces' cut bonds. The channel is an unstrained, ordered cell of eight atoms, and not a random alloy. The insulator was melted and quenched between the faces by the learned potential PET-MAD, with every mass set to 25 u, under restraints that keep the channel whole, its back bonds free of anions, the anions apart and the film unpolarised. Then r²SCAN relaxed it for up to about eight steps at one k-point, with the channel's inner planes held, and lined up the two sides by the potentials at their atoms. The insulator's edges are medians over 6 cells of the glass alone, which PET-MAD quenched and r²SCAN relaxed. They are from PBE0 with 1/ε∞ of exact exchange, in one snapshot of PET-MAD's zero-point and 300 K vibrations. The channel's edges are HSE06's at r²SCAN's lattice, with the valence edge raised as spin–orbit coupling raises r²SCAN's. The code is our DFT code, but for the channel's lattice and spin–orbit shift and the glass's ε∞, which are VASP's. The optical permittivity is from r²SCAN in VASP.", "check_against_measurements": {"summary": "This method failed its check, against internal photoemission from one group on 12 channels and photoemission from seven groups on silicon. Between channels, a change in the insulator's conduction edge over the channel's valence edge was 0.68 eV off (root mean square), where 0.5 was allowed and predicting no change gives 0.70. A change of insulator was 0.69 eV off for electrons, against 0.64, and 0.87 for holes, against 0.92. Without silica, both were about twice as far off as predicting no change. Against internal photoemission, the conduction edges of insulators other than silica lay 0.5 eV too low on silicon, on average, and 0.5 eV too high on germanium. Barriers for holes were 0.7 eV too high on average, and Al₂O₃'s and HfO₂'s on silicon 0.9 to 2.3 eV too high. Nine of the alloy channels weren't compared, SiGe among them. The channel's gap, which the barrier for electrons subtracts, is unchecked, as are the density, the permittivity and the bonds.", "properties": {}}, "caveats": ["The potential feels no long-range field, and it sets where the ions near the interface end up, and so the interface's dipole. Melting eight pairs again in r²SCAN moved their mean barriers by up to 0.7 eV, and the standard errors leave that out.", "A stack has a gap if r²SCAN gives it over 0.3 eV at its one k-point. The others are averaged in, and the mean is unsound if they are the majority.", "By our own rule, a cell is partly crystallised if its cations' strongest Bragg peak is over half a perfect crystal's. Glassy ones have 0.15 to 0.4 of it, and some lie between.", "The hybrid's gaps of these glasses can miss those of real films by about 2 eV either way. Silica's is 9.9 eV against a measured 8.9 (Afanas'ev and Stesmans, 2000)."], "percent_of_stacks_with_a_gap": 100.0, "channel_gap_ev": 1.736, "values": {"electron_barrier_ev": 1.261, "hole_barrier_ev": 2.376, "insulator_gap_ev": 5.373, "density_g_cm3": 5.268, "optical_permittivity": 4.148}, "standard_errors_of_sampling": {"electron_barrier_ev": 0.107, "hole_barrier_ev": 0.089, "insulator_gap_ev": 0.073, "density_g_cm3": 0.041, "optical_permittivity": 0.031}, "standard_deviation_between_stacks_ev": 0.269, "with_the_glass_edges_from": {"r2scan": {"electron_barrier_ev": 0.786, "hole_barrier_ev": 1.502}, "hse06": {"electron_barrier_ev": 1.13, "hole_barrier_ev": 2.173}, "dielectric_dependent_pbe0_at_rest": {"electron_barrier_ev": 1.453, "hole_barrier_ev": 2.515}}, "partly_crystallised_but_counted_with_the_rest": {"stacks": "0 of 10", "cells_of_the_glass": "1 of 6"}, "definitions": "The barrier for holes is the channel's valence edge less the insulator's, and that for electrons is the insulator's conduction edge less the channel's. By our own rule, the glass's valence edge passes over one filled level for every 20 anions, which in oxides usually puts it 0.2 to 0.7 eV under the highest, and with nitrogen can put it further. Its conduction edge passes over up to as many empty levels that are spread over fewer than ten atoms.", "run_times": ["r²SCAN and HSE06 on the channel's crystal in our DFT code (8 atoms): 41 s on 16 vCPUs (AMD EPYC).", "melt, quench and vibrations of the glass with PET-MAD, 6 runs (100 atoms): 939 to 1,345 s each on 4 vCPUs (Intel Xeon).", "r²SCAN relaxation of the glass in our DFT code, 6 runs (100 atoms): 107 to 653 s each on 16 vCPUs (AMD EPYC, Intel Xeon).", "levels of the glass in our DFT code, once with HSE06 and twice with dielectric-dependent PBE0, 6 runs (100 atoms): 253 to 316 s each on 16 vCPUs (AMD EPYC).", "melt and quench of the insulator on the channel with PET-MAD, 10 runs (225 atoms): 417 to 1,212 s each on 16 vCPUs (AMD EPYC, Intel Xeon).", "r²SCAN relaxation of the stack in our DFT code, 10 runs (225 atoms): 354 to 557 s each on 16 vCPUs (AMD EPYC, Intel Xeon)."]}